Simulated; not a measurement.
{"formula": "AlSiP3", "space_group": "Pnma", "property": "point defect", "of": {"defect": "Ge on P's site", "site": ["P", "8d", 0.1101, 0.0588, 0.6068]}, "method": {"name": "r²SCAN supercell at one k-point, searched from several starting structures in PBEsol, corrected for its size, and set against HSE06's band edges", "program": "VASP 6.6.1, with our DFT code for the band edges and the permittivity, and pydefect 0.10.1 for the correction", "known_error": "Twenty-four acceptors' levels were 0.26 eV from measured ones on average, and mostly too deep; formation energies were 0.5 eV off for Schottky and Frenkel pairs, nearly all in halides, and a like calculation of neutral oxygen vacancies was 0.8 eV off."}, "notes": ["Charges from +1 to −1 were calculated, in a supercell of 80 atoms whose images lie 11.8 Å apart. There, at one mean-value k-point, away from Γ, VASP relaxed nine defect structures with PBEsol, and then, with r²SCAN, the best at each charge that the defect held. A relaxation stops, often at its first step in the second functional, once it is predicted to gain under 4 meV more in the first or 8 meV in the second, and that gain is counted. One that runs out of steps may have up to 50 meV left. The size correction (after Kumagai and Oba) uses a static permittivity of 15 to 22 by axis. Of two sites it is on the one that is lowest at a charge of −1, by 0.02 eV in PBEsol. Its other charges were started only there, and on another site its levels may differ."], "caution": "Some of these results are doubtful; see the notes after them.", "structure": {"cell": {"a": 5.886, "b": 9.886, "c": 6.114}, "sites": [["Al", "4a", 0, 0, 0], ["Si", "4c", 0.0001, 0.25, 0.4378], ["P", "4c", 0.1136, 0.25, 0.0878], ["P", "8d", 0.1101, 0.0588, 0.6068]], "relaxed_in": "r²SCAN", "starting_structure": "a measured one from the Crystallography Open Database"}, "values": {"host_band_gap_eV": 0.87, "stable_charges": [0, -1], "transition_levels": [{"charges": "0/-1", "above_valence_band_eV": 0.13, "below_conduction_band_eV": 0.74, "kind": "probably a shallow acceptor"}], "formation_energy_with_fermi_level_at_valence_band_top_eV": {"0": 1.71, "-1": 1.84}, "formation_energy_with_fermi_level_in_mid_gap_eV": 1.4, "growth_for_these_energies": {"favours_the_defect": "most", "chemical_potentials_from_elements_at_0_K_eV": {"Ge": 0.0, "P": -0.11}, "in_equilibrium_with": ["the phases into which the crystal would decompose, in its place", "elemental Ge", "solid SiP₂ from the Materials Project", "solid SiP from the Materials Project"]}, "unpaired_electrons": {"0": 1, "-1": 0}}, "ground_state": {"method": "r²SCAN", "program": "our DFT code", "energy_above_hull_meV_per_atom": 12, "magnetic_order": "none"}, "notes_on_the_results": {"notes": ["Aligned by the mean electrostatic potential, HSE06's valence-band top lies 0.26 eV below r²SCAN's, and its conduction-band bottom 0.08 eV above r²SCAN's, whose gap is 0.53 eV with the supercell's settings. Unless it is said below, a deep level stays put while those edges move, so its depth changes by that edge's shift.", "At a charge of 0 the hole has a wide orbital made of the band's own states, so that hole's energy is counted from the valence-band top, and moves with it from r²SCAN to HSE06.", "At a charge of −1, it has 1 P at 2.33 Å, 1 Si at 2.34 Å and 2 Al at 2.47 to 2.52 Å, where P had 1 P at 2.18 Å, 1 Si at 2.25 Å and 2 Al at 2.46 to 2.56 Å. At a charge of 0, with one unpaired electron, it has 1 P at 2.32 Å, 1 Si at 2.35 Å and 2 Al at 2.55 Å, where P had 1 P at 2.18 Å, 1 Si at 2.25 Å and 2 Al at 2.46 to 2.56 Å.", "These energies put the crystal 12 meV per atom above its competing phases of other formulas, which is within the functional's error, so it is taken as level with them, which narrows the chemical potentials' range or fixes them.", "With the Fermi level at the valence-band top, the formation energy is 1.88 eV at a charge of +1. By these runs that charge is never stable, and in a larger cell the defect may not keep it.", "The level (0/−1) is probably shallow, since nearly all of its depth is the correction for the cell's size. Only the nearest neighbours are listed, so longer bonds may be left out.", "The remaining notes are on the crystal's structure and ground state.", "At its size, the gap in r²SCAN is typically 20 to 40% too narrow, by our tests, and can be under half the real one."]}, "run_times": {"this_property": ["Our DFT code, r²SCAN single point (20 atoms, 36 k-points): 7 s on 4 vCPUs (AMD EPYC).", "Our DFT code, HSE06 single point with band energies (20 atoms, 75 k-points, bands at 6 k-points): 4.6 min on 16 vCPUs (AMD EPYC).", "Our DFT code, r²SCAN single point with band energies (20 atoms, 75 k-points, bands at 4 k-points): 11 s on 4 vCPUs (AMD EPYC).", "Our DFT code, r²SCAN DFPT Γ-point phonons, permittivity and Born charges with their ground state (20 atoms, 48 k-points, 280-point k-mesh for the density and further k-points of its own for the field's response): 88 s on 16 vCPUs (AMD EPYC).", "pydefect, finite-size charge corrections, 9 runs: 2 to 3 s each on 4 vCPUs (AMD EPYC), summing to 25 s.", "Its runs, timed or not, include those on the perfect crystal, and any on an element, but not those behind its hull of competing phases."]}}